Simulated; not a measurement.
{"formula": "Sc3Sb2Se", "space_group": "Immm", "property": "Mössbauer parameters", "of": {"nucleus": "121Sb"}, "method": {"name": "r²SCAN", "program": "dft", "known_error": "In our tests its isomer shifts missed 16 measured ones by 0.5 mm/s on average, and its quadrupole couplings missed 83 measured ones of various elements, three of them Sb's, by 10% in the median."}, "notes": ["The parameters are for atoms at rest. Velocities are for the γ ray of 37.13 keV. The coupling is eQVzz, for the ground level's tabulated quadrupole moment Q of −543 mb (Stone, IAEA, INDC(NDS)-0833, 2021).", "The isomer shift is against InSb, from the density at the nucleus by a straight line that is fitted to the measured shifts of 16 sites. In our tests that line put InSb itself at +0.47 mm/s, and not at zero. How well it ranks similar crystals hasn't been tested.", "Spin–orbit coupling is left out, which can move the gradients at and beside Sb. In our tests it moved some heavy elements' by next to nothing, and Bi's in Bi₂Se₃ by over half."], "caution": "Some of these results are doubtful; see the notes after them.", "structure": {"cell": {"a": 4.049, "b": 5.772, "c": 12.207}, "sites": [["Sc", "2a", 0, 0, 0], ["Sc", "4i", 0, 0, 0.3406], ["Sb", "4j", 0.5, 0, 0.1691], ["Se", "2d", 0.5, 0, 0.5]], "relaxed_in": "r²SCAN", "starting_structure": "a calculated one from the Alexandria database"}, "values": {"sites": {"Sb": {"isomer_shift_mm_per_s": 1.48, "quadrupole_coupling_mm_per_s": 0.15, "Vzz_1e21_V_per_m2": -0.35, "asymmetry": 0.57, "Vzz_axis": "along c"}}}, "ground_state": {"method": "r²SCAN", "program": "dft", "energy_above_hull_meV_per_atom": 20, "magnetic_order": "none"}, "notes_on_the_results": {"notes": ["At Sb, a coarser mesh of k-points changes the quadrupole coupling by 0.03 mm/s.", "By Löwdin's projections, Sb's valence shell holds 1.59 s and 4.11 p electrons, of which the p orbital along the axis of Vzz holds 1.38 electrons, and the two across it 1.37 each on average. These counts move charge from anions to cations, so they compare only between sites with like neighbours, and to about 0.03 electron. In our tests an imbalance of under 0.2 electron followed the gradient poorly. In a few test crystals an s electron was worth about −19 mm/s of shift, and a p electron +1."]}, "run_times": {"this_property": ["r²SCAN single point with electric field gradients (6 atoms, 2,880 k-points): 12 s on 16 vCPUs (AMD EPYC).", "r²SCAN single point with electric field gradients (6 atoms, 1,296 k-points): 28 s on 4 vCPUs (AMD EPYC).", "r²SCAN single point (6 atoms, 576 k-points): 18 s on 4 vCPUs (AMD EPYC).", "Together these used 6.3 vCPU-minutes."]}}